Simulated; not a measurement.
{"formula": "Na2MnHf2Se6", "space_group": "C2/m", "property": "electric field gradients and quadrupole couplings", "method": {"name": "r²SCAN+rVV10", "program": "dft", "known_error": "In our tests on 74 crystals, none a known magnet or with a U, 83 quadrupole couplings lay typically 10% from the measured ones, but small ones can be far off, and in four salts with nearly degenerate d orbitals Fe's Mössbauer splittings were mostly 1.6 to 3 times too large."}, "notes": ["The gradients are for atoms at rest. Vzz is the tensor's principal value of largest size. A coupling is the size of eQVzz/h, for the isotope's tabulated quadrupole moment Q (Stone, IAEA, INDC(NDS)-0833, 2021). A site's number counts its element's sites in the structure's order.", "Spin–orbit coupling is left out, which can move the gradients at and beside Hf. In our tests it moved some heavy elements' by next to nothing, and Bi's in Bi₂Se₃ by over half.", "The gradients are those of the magnetic state, whose order, uneven filling of the orbitals or slight distortion can give a site a gradient or an asymmetry that the structure's symmetry forbids. Where it makes a site's atoms differ, the largest is given. An NQR line leaves out the hyperfine field of that order, which would split it.", "The remaining notes are on the crystal's structure and ground state.", "Without a U, the gap in r²SCAN+rVV10 of a compound with moments on an open d shell can be several times too narrow.", "r²SCAN+rVV10 can choose the wrong magnetic order, or give one to a crystal that really has none."], "values": {"sites": {"Na": {"Vzz_1e21_V_per_m2": -0.21, "asymmetry": 0.32, "Vzz_axis": "at 44° to its shortest bond (to Se)", "isotope": "23Na", "quadrupole_coupling_size_MHz": 0.533, "highest_NQR_line_MHz": 0.271}, "Mn": {"Vzz_1e21_V_per_m2": -0.76, "asymmetry": 0.23, "isotope": "55Mn", "quadrupole_coupling_size_MHz": 6.09, "highest_NQR_line_MHz": 1.81}, "Hf": {"Vzz_1e21_V_per_m2": -2.76, "asymmetry": 0.33, "isotope": "177Hf", "quadrupole_coupling_size_MHz": 225, "highest_NQR_line_MHz": 47.6}, "Se1": {"Vzz_1e21_V_per_m2": 1.29, "asymmetry": 0.11}, "Se2": {"Vzz_1e21_V_per_m2": 1.52, "asymmetry": 0.46}}}, "structure": {"cell": {"a": 6.628, "b": 11.546, "c": 7.258, "beta": 107.56}, "sites": [["Na", "4g", 0, 0.164, 0], ["Mn", "2c", 0, 0, 0.5], ["Hf", "4h", 0, 0.3329, 0.5], ["Se", "4i", 0.2676, 0, 0.2807], ["Se", "8j", 0.2427, 0.1693, 0.7203]], "relaxed_in": "r²SCAN+rVV10", "starting_structure": "a calculated one from the Alexandria database"}, "ground_state": {"method": "r²SCAN+rVV10", "program": "dft", "energy_above_hull_meV_per_atom": 7, "magnetic_order": "antiferromagnetic"}, "run_times": {"this_property": ["r²SCAN+rVV10 single point with electric field gradients (22 atoms, 90 k-points, spin-polarised): 80 s on 16 vCPUs (Intel Xeon)."]}}